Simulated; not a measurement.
{"formula": "Cu4O3", "space_group": "I4_1/amd", "property": "relaxed structure and ground state", "method": {"name": "HSEsol", "program": "dft", "in_general": "The crystal is relaxed with density functional theory in a plane-wave PAW code, using HSEsol, a hybrid of PBEsol with a quarter of exact exchange at short range, with spin. DFT starts from a learned potential's guess (PET-MAD or PET-OMat) where that lies near the starting structure, and from the starting structure too where the guess goes far. A few collinear magnetic orders are tried wherever a moment survives, and the relaxation keeps the starting symmetry unless such an order lowers it. All this is at 0 K, for perfectly ordered crystals, without zero-point energy, spin–orbit coupling, a Hubbard U or long-range dispersion forces. Here r²SCAN relaxes each crystal first and searches its magnetic orders. HSEsol then relaxes it again on a coarser k-mesh, and its energy is corrected to the usual mesh by the change that r²SCAN shows between the two. In HSE06, where we tested it, that leaves an error of about 2 meV per atom in an insulator, and up to 20 in a metal. Where both functionals give a crystal no moments and a gap of over 0.15 eV, and r²SCAN shows that the coarser mesh displaces its structure, that is corrected in the same way.", "caveats": ["HSEsol keeps HSE06's screening length, which HSE06's authors chose partly by its agreement with 13 solids' measured band gaps, and this crystal may have been among them."]}, "values": {"volume_Å3_per_atom": 11.59, "density_g_per_cm3": 6.18, "formation_energy_eV_per_atom": -0.637, "band_gap_eV": 2.47, "least_direct_gap_eV": 2.47, "magnetic_order": "antiferromagnetic", "net_spin_moment_μB_per_formula_unit": 0.0, "largest_atomic_spin_moment_μB": 0.69}, "structure": {"origin_choice": 2, "cell": {"a": 5.761, "c": 9.78}, "sites": [["Cu", "8c", 0, 0, 0], ["Cu", "8d", 0, 0, 0.5], ["O", "4a", 0, 0.75, 0.125], ["O", "8e", 0, 0.25, 0.1356]], "relaxed_in": "HSEsol", "starting_structure": "a measured one from the Crystallography Open Database", "before_relaxation": {"space_group": "I4_1/amd", "origin_choice": 2, "cell": {"a": 5.837, "c": 9.932}, "sites": [["Cu", "8c", 0, 0, 0], ["Cu", "8d", 0, 0, 0.5], ["O", "4a", 0, 0.75, 0.125], ["O", "8e", 0, 0.25, 0.1327]]}}, "measured": ["Measured at an unlisted temperature: a = 5.837 Å and c = 9.932 Å (O’Keeffe and Bovin, American Mineralogist 63, 180, 1978; COD 9000603). The relaxed volume is 4.1% smaller. In the measured cell, the relaxed fractional coordinates put every atom within 0.03 Å of its measured place."], "notes_on_the_results": {"notes": ["Relaxed Cu₄O₃: space group I4_1/amd, 14 atoms in the primitive cell, 11.59 Å³ per atom, 6.18 g/cm³", "Neighbours: Cu1 has 4 O (2 at 1.89 and 2 at 1.96 Å) and 4 Cu at 2.88 Å [CuO₄ square, angles 83 to 97°]. Cu2 has 2 O at 1.82 Å (180° apart) and 4 Cu at 2.88 Å. O1 has 4 Cu at 1.89 Å. O2 has 4 Cu (2 at 1.82 and 2 at 1.96 Å).", "Formation energy: −0.637 eV per atom, from fcc Cu (space group Fm-3m) and O₂ molecules.", "Magnetism: antiferromagnetic, with no net moment. Spins are opposed in half of the Cu1–Cu1 pairs at 2.88 Å and in 3/4 at 3.18 Å. The moments within atomic spheres, whose radii are about 0.4 of each atom's shortest bond and so grow with it, are Cu1 ±0.69; O2 ±0.14 and 0.00 μB. r²SCAN searched the magnetic orders from nine collinear starts, and its best with opposed spins was then relaxed in HSEsol, as were parallel spins. In HSEsol it lies 6.3 meV per magnetic atom below them. In r²SCAN itself, the best order with opposed spins lies 30 meV per magnetic atom below parallel spins. The parallel state has little or no gap there.", "This order strains the crystal by up to 0.4%, which is averaged out in the structure above.", "r²SCAN had relaxed the crystal to 11.83 Å³ per atom.", "Band gap (HSEsol): 2.47 eV, direct. That is in the zone of the magnetic cell, which is twice as large as the crystal's primitive cell and folds its bands. On this structure r²SCAN's gap is 0.61 eV, and its least direct gap is 0.75 eV."]}, "run_times": {"this_calculation": ["r²SCAN single point, 12 runs: from 7 s (14 atoms, 4×4×4 k-mesh, spin-polarised) to 2.3 min (28 atoms, 100 k-points, spin-polarised, light settings) on 4 vCPUs, summing to 7.4 min.", "r²SCAN single point, 7 runs (spin-polarised): from 12 s (14 atoms, 200 k-points, light settings) to 30 s (28 atoms, 128 k-points) on 16 vCPUs, summing to 2.1 min.", "r²SCAN relaxation, 2 runs (spin-polarised): 11 s (14 atoms, 245 k-points, 6 steps) and 20 s (28 atoms, 60 k-points, 4 steps) on 16 vCPUs (AMD EPYC).", "HSEsol single point, 2 runs (28 atoms, 32 k-points, spin-polarised): 5.5 to 8.8 min each on 32 vCPUs (AMD EPYC).", "HSEsol single point, 2 runs (14 atoms, 4×4×4 k-mesh, spin-polarised): 1.9 to 2.1 min each on 16 vCPUs (Intel Xeon).", "PBEsol+U single point, 4 runs (spin-polarised): from 5 s (14 atoms, 16 k-points) to 16 s (28 atoms, 8 k-points) on 4 vCPUs, summing to 36 s.", "PBEsol+U search for the lowest filling of the orbitals, 2 runs (spin-polarised, light settings): 28 s (28 atoms, 8 k-points) and 45 s (14 atoms, 16 k-points) on 4 vCPUs (AMD EPYC).", "HSEsol relaxation (28 atoms, 32 k-points, spin-polarised, 5 steps): 19 min on 32 vCPUs (Intel Xeon).", "HSEsol relaxation (14 atoms, 4×4×4 k-mesh, spin-polarised, 5 steps): 6.2 min on 16 vCPUs (Intel Xeon).", "r²SCAN single point with band energies, 3 runs (28 atoms, 128 k-points, spin-polarised): from 35 s (bands at 8 k-points) to 1.8 min (bands at 102 k-points) on 16 vCPUs (Intel Xeon), summing to 3.0 min.", "HSEsol single point with band energies (28 atoms, 32 k-points, bands at 2 k-points, spin-polarised): 4.4 min on 32 vCPUs (AMD EPYC).", "Together these used 25 vCPU-hours."]}}